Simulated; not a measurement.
{"formula": "C8H17N3O4", "space_group": "P2_1", "property": "electric field gradients and quadrupole couplings", "method": {"name": "r²SCAN+rVV10", "program": "dft", "known_error": "In our tests on 74 crystals, 83 quadrupole couplings of various elements lay typically 10% from the measured ones, and within 25% four times in five, though small ones can be far off."}, "notes": ["The gradients are for atoms at rest. Vzz is the tensor's principal value of largest size. A coupling is the size of eQVzz/h, for the isotope's tabulated quadrupole moment Q (Stone, IAEA, INDC(NDS)-0833, 2021). A site's number counts its element's sites in the structure's order.", "Our tests had no ²H, and no ¹⁴N in a molecule. Where water or a CH₃, NH₃ or NH₄ group turns, a measured coupling is an average, and can be far smaller.", "The remaining notes are on the crystal's structure and ground state.", "In a crystal of molecules, the gap in r²SCAN+rVV10 was typically 35 to 45% narrower than by G₀W₀ in our tests."], "caution": "Some of these results are doubtful; see the notes after them.", "values": {"sites": {"C1": {"Vzz_1e21_V_per_m2": -2.31, "asymmetry": 0.99}, "C2": {"Vzz_1e21_V_per_m2": 0.73, "asymmetry": 0.93}, "C3": {"Vzz_1e21_V_per_m2": 3.51, "asymmetry": 0.48}, "C4": {"Vzz_1e21_V_per_m2": 4.77, "asymmetry": 0.03}, "C5": {"Vzz_1e21_V_per_m2": 2.69, "asymmetry": 0.56}, "C6": {"Vzz_1e21_V_per_m2": 0.88, "asymmetry": 0.72}, "C7": {"Vzz_1e21_V_per_m2": 0.53, "asymmetry": 0.1}, "C8": {"Vzz_1e21_V_per_m2": 3.06, "asymmetry": 0.44}, "H1": {"Vzz_1e21_V_per_m2": 2.83, "asymmetry": 0.03, "isotope": "2H", "quadrupole_coupling_size_MHz": 0.195, "highest_NQR_line_MHz": 0.148}, "H2": {"Vzz_1e21_V_per_m2": 2.81, "asymmetry": 0.03, "isotope": "2H", "quadrupole_coupling_size_MHz": 0.194, "highest_NQR_line_MHz": 0.147}, "H3": {"Vzz_1e21_V_per_m2": 3.18, "asymmetry": 0.19, "isotope": "2H", "quadrupole_coupling_size_MHz": 0.22, "highest_NQR_line_MHz": 0.175}, "H4": {"Vzz_1e21_V_per_m2": 3.28, "asymmetry": 0.14, "isotope": "2H", "quadrupole_coupling_size_MHz": 0.227, "highest_NQR_line_MHz": 0.178}, "H5": {"Vzz_1e21_V_per_m2": 2.82, "asymmetry": 0.04, "isotope": "2H", "quadrupole_coupling_size_MHz": 0.195, "highest_NQR_line_MHz": 0.148}, "H6": {"Vzz_1e21_V_per_m2": 3.17, "asymmetry": 0.23, "isotope": "2H", "quadrupole_coupling_size_MHz": 0.219, "highest_NQR_line_MHz": 0.177}, "H7": {"Vzz_1e21_V_per_m2": 2.58, "asymmetry": 0.03, "isotope": "2H", "quadrupole_coupling_size_MHz": 0.178, "highest_NQR_line_MHz": 0.135}, "H8": {"Vzz_1e21_V_per_m2": 2.83, "asymmetry": 0.04, "isotope": "2H", "quadrupole_coupling_size_MHz": 0.195, "highest_NQR_line_MHz": 0.148}, "H9": {"Vzz_1e21_V_per_m2": 2.79, "asymmetry": 0.03, "isotope": "2H", "quadrupole_coupling_size_MHz": 0.193, "highest_NQR_line_MHz": 0.146}, "H10": {"Vzz_1e21_V_per_m2": 3.1, "asymmetry": 0.18, "isotope": "2H", "quadrupole_coupling_size_MHz": 0.214, "highest_NQR_line_MHz": 0.17}, "H11": {"Vzz_1e21_V_per_m2": 2.73, "asymmetry": 0.2, "isotope": "2H", "quadrupole_coupling_size_MHz": 0.189, "highest_NQR_line_MHz": 0.151}, "H12": {"Vzz_1e21_V_per_m2": 2.64, "asymmetry": 0.07, "isotope": "2H", "quadrupole_coupling_size_MHz": 0.183, "highest_NQR_line_MHz": 0.14}, "H13": {"Vzz_1e21_V_per_m2": 2.81, "asymmetry": 0.04, "isotope": "2H", "quadrupole_coupling_size_MHz": 0.194, "highest_NQR_line_MHz": 0.148}, "H14": {"Vzz_1e21_V_per_m2": 2.65, "asymmetry": 0.06, "isotope": "2H", "quadrupole_coupling_size_MHz": 0.183, "highest_NQR_line_MHz": 0.14}, "H15": {"Vzz_1e21_V_per_m2": 2.83, "asymmetry": 0.03, "isotope": "2H", "quadrupole_coupling_size_MHz": 0.195, "highest_NQR_line_MHz": 0.148}, "H16": {"Vzz_1e21_V_per_m2": 2.83, "asymmetry": 0.03, "isotope": "2H", "quadrupole_coupling_size_MHz": 0.195, "highest_NQR_line_MHz": 0.148}, "H17": {"Vzz_1e21_V_per_m2": 2.82, "asymmetry": 0.04, "isotope": "2H", "quadrupole_coupling_size_MHz": 0.195, "highest_NQR_line_MHz": 0.148}, "O1": {"Vzz_1e21_V_per_m2": -13.2, "asymmetry": 0.61, "isotope": "17O", "quadrupole_coupling_size_MHz": 8.17, "highest_NQR_line_MHz": 2.3}, "O2": {"Vzz_1e21_V_per_m2": 16.5, "asymmetry": 0.54, "isotope": "17O", "quadrupole_coupling_size_MHz": 10.2, "highest_NQR_line_MHz": 2.92}, "O3": {"Vzz_1e21_V_per_m2": -14.1, "asymmetry": 0.43, "isotope": "17O", "quadrupole_coupling_size_MHz": 8.74, "highest_NQR_line_MHz": 2.54}, "O4": {"Vzz_1e21_V_per_m2": 15.8, "asymmetry": 0.97, "isotope": "17O", "quadrupole_coupling_size_MHz": 9.81, "highest_NQR_line_MHz": 2.61}, "N1": {"Vzz_1e21_V_per_m2": -9.0, "asymmetry": 0.34, "Vzz_axis": "at 81° to the line to its nearest atom, an H", "isotope": "14N", "quadrupole_coupling_size_MHz": 4.45, "highest_NQR_line_MHz": 3.71}, "N2": {"Vzz_1e21_V_per_m2": -10.6, "asymmetry": 0.92, "Vzz_axis": "at 62° to the line to its nearest atom, an H", "isotope": "14N", "quadrupole_coupling_size_MHz": 5.25, "highest_NQR_line_MHz": 5.14}, "N3": {"Vzz_1e21_V_per_m2": -9.19, "asymmetry": 0.72, "Vzz_axis": "at 88° to the line to its nearest atom, an H", "isotope": "14N", "quadrupole_coupling_size_MHz": 4.54, "highest_NQR_line_MHz": 4.23}}}, "structure": {"cell": {"a": 6.759, "b": 4.952, "c": 15.905, "beta": 93.84}, "sites": [["C", "2a", 0.0068, 0, 0.2514], ["C", "2a", 0.1044, 0.755, 0.4217], ["C", "2a", 0.2281, 0.7712, 0.9387], ["C", "2a", 0.2462, 0.9092, 0.3688], ["C", "2a", 0.2497, 0.653, 0.8513], ["C", "2a", 0.3758, 0.7275, 0.3184], ["C", "2a", 0.3739, 0.0965, 0.4252], ["C", "2a", 0.4258, 0.7821, 0.8115], ["H", "2a", -0.0014, 0.8949, 0.447], ["H", "2a", 0.0247, 0.5974, 0.3859], ["H", "2a", 0.0384, 0.8945, 0.7812], ["H", "2a", 0.0722, 0.6775, 0.0961], ["H", "2a", 0.1897, 0.6635, 0.4751], ["H", "2a", 0.2496, 0.3888, 0.9888], ["H", "2a", 0.2712, 0.4347, 0.8557], ["H", "2a", 0.281, 0.2395, 0.4566], ["H", "2a", 0.2935, 0.5585, 0.2899], ["H", "2a", 0.2862, 0.842, 0.0971], ["H", "2a", 0.3184, 0.366, 0.1311], ["H", "2a", 0.4092, 1.0021, 0.8135], ["H", "2a", 0.4394, 0.8448, 0.2688], ["H", "2a", 0.4188, 0.7215, 0.7449], ["H", "2a", 0.458, 0.9776, 0.4729], ["H", "2a", 0.4775, 0.2085, 0.3887], ["H", "2a", 0.4978, 0.6488, 0.3598], ["O", "2a", 0.0356, 0.2606, 0.7577], ["O", "2a", 0.1347, 0.0982, 0.3121], ["O", "2a", 0.2076, 0.0165, 0.9499], ["O", "2a", 0.3947, 0.1991, 0.1465], ["N", "2a", 0.0703, 0.7005, 0.7982], ["N", "2a", 0.2193, 0.6587, 0.0859], ["N", "2a", 0.2353, 0.5894, 1.0008]], "relaxed_in": "r²SCAN+rVV10", "starting_structure": "a measured one from the Crystallography Open Database"}, "ground_state": {"method": "r²SCAN+rVV10", "program": "dft", "energy_above_hull_meV_per_atom": 160, "magnetic_order": "none"}, "notes_on_the_results": {"notes": ["By Löwdin's projections, N1's p orbital along the axis of Vzz holds 1.66 electrons, and the two across it 1.23 each on average; N2's p orbital along the axis of Vzz holds 1.71 electrons, and the two across it 1.19 each on average; N3's p orbital along the axis of Vzz holds 1.60 electrons, and the two across it 1.18 each on average. These counts move charge from anions to cations, so they compare only between sites with like neighbours, and to about 0.03 electron. In our tests such counts followed large changes of a gradient, but not always those of about 10%.", "Where the asymmetry is near 1, Vzz's sign and axis say little.", "The remaining notes are on the crystal's structure and ground state.", "Its volume ends 5% smaller than in the measured structure from which it began. The calculation leaves out thermal and zero-point expansion."]}, "run_times": {"this_property": ["r²SCAN+rVV10 single point with electric field gradients (64 atoms, 80 k-points): 24 s on 16 vCPUs (AMD EPYC).", "r²SCAN+rVV10 single point (64 atoms, 80 k-points): 45 s on 16 vCPUs (AMD EPYC).", "Together these used 18 vCPU-minutes."]}}